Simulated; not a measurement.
{"formula": "Zr2Co2Al", "space_group": "P4/mbm", "property": "orbital make-up of the electronic states", "method": {"name": "r²SCAN, with Löwdin's projections of the states", "program": "our DFT code", "known_error": "In our tests on 61 crystals, our DFT code and VASP agreed within 0.05 eV on a centre and 1 point on a share nine times in ten, but another choice of orbitals often changes a share by 10 to 60% of itself, and typically moves a centre by 0.1 eV, or by 0.3 for an early metal's d and 0.7 for a metal's p."}, "notes": ["Our DFT code projects the states on free atoms' orbitals, made orthogonal by Löwdin's method, and our own script averages over energy, so counts and shares are approximate.", "A shell's centre is the mean energy of the middle 80% of its filled states, over all its element's atoms, and its marks are the means around their 10% and 90% points. Its count includes its share of the bonds, so a formally empty shell has one too.", "Energies are from the Fermi level, and states are counted down to −12 eV, or −17 for Zr 4d and Al 3p. A shell may have gaps between its marks, so its centre is a mean and needn't be a level. Weight in a distant band can pull a mark far out, and the centre too.", "Densities of states are of both spins, and are converged to about 5%, except beside narrow peaks and in dips. Those at the Fermi level are averaged over about 0.1 eV, so beside a steep edge they take in its tail.", "The rest of the states lies in shells that aren't named, such as most elements' outer s, or in no orbital, as between the atoms. Most metals' empty p shells aren't projected on, so their neighbours' counts and shares take in part of that weight.", "The remaining notes are on the crystal's structure and ground state.", "r²SCAN puts the magnetic metals Cr, Fe and Co too low in energy beside many of their compounds, so one that has been made can seem unstable, most of all where that element is among its competing phases.", "r²SCAN can give a metal moments that are too large, or that the real one lacks, and can choose the wrong order."], "caution": "The crystal's structure or ground state is in some doubt; see the notes after the results.", "structure": {"cell": {"a": 7.031, "c": 3.324}, "sites": [["Zr", "4g", 0.1792, 0.6792, 0], ["Co", "4h", 0.3808, 0.8808, 0.5], ["Al", "2b", 0, 0, 0.5]], "relaxed_in": "r²SCAN", "starting_structure": "a calculated one from the Alexandria database"}, "values": {"filled_shells": {"Zr 4d": {"electrons_per_atom": 3.2, "centre_eV": -2.19, "lower_mark_eV": -4.4, "upper_mark_eV": -0.4}, "Co 3d": {"electrons_per_atom": 7.8, "centre_eV": -2.16, "lower_mark_eV": -3.6, "upper_mark_eV": -0.8}, "Al 3p": {"electrons_per_atom": 2.4, "centre_eV": -2.54, "lower_mark_eV": -5.1, "upper_mark_eV": -0.5}}, "states_at_the_fermi_level_per_eV_per_atom": 0.79, "mean_states_per_eV_per_atom_in_ranges_from_the_fermi_level": {"−1.5 to 0 eV": 1.07, "−0.3 to 0 eV": 0.85, "0 to 0.3 eV": 0.44, "0 to 1.5 eV": 0.63}, "shares_at_the_fermi_level_percent": {"Zr 4d": 48, "Co 3d": 27, "Al 3p": 11, "the rest": 14}, "states_at_the_fermi_level_per_eV_per_atom_of_its_element": {"Zr 4d": 0.95, "Co 3d": 0.53, "Al 3p": 0.42}}, "ground_state": {"method": "r²SCAN", "program": "our DFT code", "energy_above_hull_meV_per_atom": 81, "magnetic_order": "antiferromagnetic"}, "notes_on_the_results": {"notes": ["Within 1.5 eV of the Fermi level the density of states, per eV and atom and averaged over about 0.1 eV, is highest (1.90) at −1.40 eV. Within 1.5 eV of the Fermi level it is lowest (0.32) at +0.25 eV.", "The remaining notes are on the crystal's structure and ground state.", "Another structure of this formula, one from OQMD in space group Immm, lies 14 meV per atom below the crystal."]}, "run_times": {"this_property": ["Our DFT code, r²SCAN single point with density of states (10 atoms, 275 k-points, 2,000-point k-mesh for the density of states, spin-polarised): 69 s on 16 vCPUs (Intel Xeon)."]}}